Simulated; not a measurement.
{"formula": "SrCa4Ag", "space_group": "P2_1/m", "property": "Bader charges", "method": {"name": "r²SCAN, with Bader's analysis of the density", "program": "our DFT code", "known_error": "In our tests on over 100 crystals, our DFT code's and VASP's mean charges of an element differed by 0.01 e in the median, and by about 0.3 e at most, in perchlorates, where our DFT code's match a calculation with all the electrons."}, "notes": ["Sites are numbered by element in the order of the structure's list, and are given only where an element's atoms differ by 0.05 e or more.", "A Bader charge is not an oxidation state: in a salt it's usually smaller, and in an alloy it also counts how the atoms share the space.", "Our own script averages the atoms' charges, and gives any maximum of the density on a bond between two like atoms of a non-metal or metalloid to those atoms.", "Electrons between the atoms, as in an electride, count as an atom's unless the density has a maximum there."], "structure": {"cell": {"a": 6.27, "b": 7.643, "c": 10.377, "beta": 100.01}, "sites": [["Sr", "2e", 0.2295, 0.25, 0.4443], ["Ca", "2e", 0.1335, 0.25, 0.0561], ["Ca", "2e", 0.8059, 0.25, 0.7009], ["Ca", "4f", 0.3399, 0.51, 0.7916], ["Ag", "2e", 0.6343, 0.25, 0.9657]], "relaxed_in": "r²SCAN", "starting_structure": "a calculated one from the Alexandria database"}, "values": {"mean_charges_e": {"Sr": 0.87, "Ca": 0.65, "Ag": -3.46}, "charges_of_unlike_sites_e": {"Ca1": 0.93, "Ca2": 0.08, "Ca3": 0.79}, "mean_basin_volumes_Å3": {"Sr": 36.5, "Ca": 33.0, "Ag": 76.3}}, "ground_state": {"method": "r²SCAN", "program": "our DFT code", "energy_above_hull_meV_per_atom": 61, "magnetic_order": "none"}, "run_times": {"this_property": ["Our DFT code, r²SCAN single point with Bader charges (12 atoms, 192 k-points): 59 s on 16 vCPUs (Intel Xeon)."]}}